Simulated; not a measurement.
{"material": "amorphous Fe₈₃B₁₂Co₅", "nominal_atomic_percent": {"B": 12.0, "Co": 5.0, "Fe": 83.0}, "how_its_cells_were_made": "The learned potential PET-OMat-S 1.0 cooled 4 melts of about 100 atoms (starting temperature 2500 to 2700 K) at 67 to 73 K/ps, with its pressure corrected to DFT's, to 45% of their starting temperature, and then to 300 K in a few ps. VASP, in r²SCAN at one k-point, with collinear spin from a ferromagnetic start, then relaxed each glass's atoms and volume at 0 K. So fast a quench leaves more disorder than a real glass has, and the composition may really crystallise or unmix.", "cell": "Number 2 of 4. One cell's values scatter about the glass's.", "atoms_in_the_cell": {"B": 11, "Co": 5, "Fe": 81}, "structure": {"method": "A learned potential's quench, relaxed in r²SCAN by VASP.", "cubic_cell_side_angstrom": 10.313, "positions_angstrom": {"B": [[7.74, 7.88, 4.35], [9.92, 0.27, 3.08], [6.99, 8.33, 9.49], [5.21, 2.2, 7.17], [2.35, 8.71, 4.61], [0.21, 9.4, 9.7], [4.31, 1.77, 4.5], [5.88, 0.7, 7.7], [5.12, 9.5, 1.45], [1.2, 2.53, 0.2], [7.86, 3.09, 4.34]], "Co": [[6.85, 6.6, 0.25], [6.45, 1.63, 3.95], [3.92, 0.4, 0.13], [7.94, 1.65, 0.19], [8.32, 7.79, 8.02]], "Fe": [[2.29, 9.21, 9.19], [8.51, 2.78, 8.29], [9.25, 8.16, 5.88], [3.79, 10.25, 7.6], [2.62, 7.07, 2.94], [8.02, 10.08, 4.84], [2.5, 4.15, 9.97], [2.23, 5.77, 8.13], [9.93, 2.04, 1.67], [4.88, 8.19, 10.01], [5.4, 0.41, 5.68], [2.91, 2.35, 1.48], [6.2, 2.25, 8.94], [9.08, 6.13, 4.33], [3.46, 4.91, 1.8], [0.91, 3.48, 7.98], [4.97, 5.87, 6.34], [8.42, 9.88, 9.41], [9.25, 1.76, 4.32], [6.66, 4.22, 7.36], [3.15, 8.91, 1.42], [9.02, 7.53, 0.26], [0.15, 6.43, 2.32], [7.72, 6.14, 6.27], [9.6, 9.94, 1.13], [9.01, 3.96, 6.04], [2.73, 6.83, 0.15], [1.55, 0.42, 0.77], [4.27, 8.65, 5.46], [6.07, 0.01, 9.73], [5.81, 6.91, 4.19], [6.14, 9.27, 3.39], [8.69, 5.14, 1.29], [4.91, 7.27, 1.92], [9.6, 3.96, 3.4], [5.08, 3.4, 5.49], [0.03, 1.23, 9.29], [7.04, 4.29, 9.92], [4.69, 5.59, 9.94], [7.51, 3.12, 2.19], [10.14, 9.54, 7.67], [5.8, 8.96, 7.84], [0.94, 2.73, 5.46], [1.79, 8.59, 6.67], [7.22, 2.11, 6.2], [5.0, 3.13, 2.89], [2.72, 1.86, 9.12], [0.55, 5.71, 10.24], [9.71, 3.59, 10.14], [6.0, 5.1, 1.94], [7.76, 10.22, 7.2], [3.25, 2.23, 6.49], [8.91, 5.36, 8.49], [4.14, 5.24, 4.06], [0.35, 10.09, 5.1], [7.61, 6.93, 2.5], [3.93, 0.48, 2.92], [1.54, 0.8, 7.23], [1.39, 5.09, 4.13], [6.64, 8.28, 5.94], [0.45, 7.48, 8.65], [2.71, 0.4, 5.05], [7.12, 8.97, 1.19], [1.38, 9.4, 2.93], [2.82, 6.75, 5.49], [4.87, 3.24, 0.36], [0.3, 5.96, 6.46], [6.82, 4.73, 4.4], [1.29, 1.55, 3.28], [5.82, 1.19, 1.5], [9.6, 1.43, 6.68], [2.7, 4.48, 6.13], [0.95, 8.16, 0.86], [4.16, 3.89, 8.13], [9.24, 8.56, 3.07], [7.95, 0.6, 2.47], [0.74, 7.51, 4.5], [2.87, 3.12, 3.94], [1.1, 4.11, 1.79], [3.81, 7.54, 7.89], [6.28, 6.51, 8.29]]}}, "density": {"method": "The volume that VASP's r²SCAN gave after the learned potential's quench.", "known_error": "Against 31 measured amorphous metals it was 3% high on average, and its root-mean-square error in a change was 9%.", "g_per_cm3": 7.47}}